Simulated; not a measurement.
{"formula": "Ba3SrTi4O12", "space_group": "I4mm", "property": "surface energy and band edges", "of": {"face": "(1 1 0)", "terminations": ["half a plane of O, with Ba2Ti2O2 at 1.41 Å beneath it as cut", "half a plane of O, with BaSrTi2O2 at 1.39 Å beneath it as cut"]}, "method": {"name": "r²SCAN on a slab, with HSE06 for the band edges that are marked so", "program": "dft", "known_error": "In our tests on ten faces, ionisation energies were on average 0.4 eV off in HSE06 and 0.8 in r²SCAN, and up to 1.1 and 1.7 too low (MgO), and seven faces' affinities 0.3 and 0.4 eV off on average, and up to 0.9 and 1.2; the surface energy is untested."}, "notes": ["The cut leaves half of one plane on each side, and a face that ends in a whole plane can have very different values.", "The slab's two sides differ, so its energy and stress are their means, and any pair of numbers is in the order of the terminations.", "The slab is bare and stoichiometric. A learned potential (PET-OMat) chose its cut and starting positions, from which r²SCAN relaxed it, with its middle held. A reconstruction may have been missed.", "The remaining notes are on the crystal's structure and ground state.", "The gap in r²SCAN is typically 20 to 30% too narrow, by our tests."], "structure": {"cell": {"a": 7.912, "c": 8.123}, "sites": [["Ba", "2a", 0, 0, 0], ["Ba", "4b", 0, 0.5, 0.0006], ["Sr", "2a", 0, 0, 0.5089], ["Ti", "8c", 0.2492, 0.2492, 0.2591], ["O", "8c", 0.2466, 0.2466, 0.4848], ["O", "8d", 0.2476, 0, 0.7399], ["O", "8d", 0.2492, 0, 0.2408]], "relaxed_in": "r²SCAN", "starting_structure": "an ordered model of a disordered alloy, made by putting other elements into a structure from the Materials Project or the Crystallography Open Database and relaxing it with the learned potential PET-OMat", "slab": {"atoms": 60, "thickness_A": 16.8, "surface_cell": {"a": 6.91, "b": 6.91, "gamma": 108.0}}}, "values": {"mean_surface_energy_J_per_m2": 1.25, "ionisation_energy_eV": [6.01, 6.15], "electron_affinity_eV": [3.77, 3.91], "ionisation_energy_hse06_eV": [6.72, 6.86], "electron_affinity_hse06_eV": [3.4, 3.54], "mean_tensile_surface_stress_averaged_over_directions_N_per_m": 0.2, "outer_atoms_move_out_from_slab_middle_A": [{"O": -0.25}, {"O": -0.28}]}, "ground_state": {"method": "r²SCAN", "program": "dft", "energy_above_hull_meV_per_atom": 6, "magnetic_order": "none"}, "notes_on_the_results": {"notes": ["The cut breaks 19.8 Ba–O (2.78 to 2.91 Å), 8.8 Ti–O (1.98 to 1.99 Å) and 6.6 Sr–O (2.71 to 2.94 Å) bonds per nm², for the two new faces together."]}, "run_times": {"this_property": ["The learned potential PET-OMat, first guess at the structure, which DFT may not use (20 atoms): 9 s on 4 vCPUs (Intel Xeon).", "The learned potential PET-OMat, screening and relaxations of candidate slabs, 6 runs (at most 128 atoms): from 74 s (1 face) to 5.7 min (13 faces) on 16 vCPUs (Intel Xeon), summing to 15 min.", "r²SCAN single point, 19 runs: from 21 s (40 atoms, 9 k-points, cell with vacuum) to 8.9 min (120 atoms, 40 k-points, cell with vacuum) on 16 vCPUs (AMD EPYC), summing to 42 min.", "r²SCAN single point, 8 runs: from 14 s (20 atoms, 45 k-points) to 47 s (60 atoms, 4 k-points, cell with vacuum) on 4 vCPUs (AMD EPYC), summing to 3.2 min.", "r²SCAN relaxation in a fixed cell, 4 runs (cell with vacuum): from 39 s (40 atoms, 9 k-points, 7 steps) to 1.7 min (100 atoms, 6 k-points, 10 steps) on 16 vCPUs (AMD EPYC), summing to 3.9 min.", "r²SCAN single point with band energies, 2 runs (9 k-points, cell with vacuum): 60 s (60 atoms, bands at 20 k-points) and 1.9 min (100 atoms, bands at 16 k-points) on 16 vCPUs (AMD EPYC).", "r²SCAN single point with band energies, 2 runs (20 atoms, bands at 1 k-point): 9 s (32 k-points) and 9 s (3×3×3 k-mesh) on 4 vCPUs (AMD EPYC).", "HSE06 single point (20 atoms, 32 k-points): 22 s on 16 vCPUs (AMD EPYC).", "HSE06 single point, 2 runs (4 k-points, cell with vacuum): 7.5 min (40 atoms) and 14 min (60 atoms) on 16 vCPUs (AMD EPYC).", "Together these used 23 vCPU-hours.", "These runs were for 8 cuts of its faces together."]}}